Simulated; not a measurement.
{"formula": "In2Se", "space_group": "Pnnm", "property": "relaxed structure and formation energy", "method": {"name": "r²SCAN+rVV10", "program": "dft", "known_error": "On compounds with a large volume per atom in our tests, it missed measured formation enthalpies by 0.06 eV per atom and volumes by 1.7% on average. Its competing phases and elements may have used one too. Put on one zero, their energies agreed within 0.13 meV per atom in nine of ten, but about one magnetic run in fifty ended in another state."}, "notes": ["The hull is built from a list of measured and predicted phases of these elements, in the same method. Most of those were relaxed by a learned potential and then loosely by DFT, which in a few left the potential's cell as it was.", "The states at the Fermi level are averaged over about 0.1 eV.", "A label such as In1 counts that element's sites, in the structure's order.", "The formation energy is relative to fcc In and trigonal Se."], "structure": {"cell": {"a": 11.355, "b": 15.185, "c": 3.867}, "sites": [["In", "4g", 0.0886, 0.1136, 0], ["In", "4g", 0.1845, 0.4791, 0], ["In", "4g", 0.2573, 0.7481, 0], ["In", "4g", 0.3943, 0.1291, 0], ["Se", "4g", 0.0687, 0.3192, 0], ["Se", "4g", 0.1576, 0.9176, 0]], "relaxed_in": "r²SCAN+rVV10", "before_relaxation": {"source": "a calculated one from the Materials Project", "space_group": "Pnnm", "cell": {"a": 11.612, "b": 15.162, "c": 4.093}, "sites": [["In", "4g", 0.0867, 0.1225, 0], ["In", "4g", 0.1916, 0.4915, 0], ["In", "4g", 0.2469, 0.7607, 0], ["In", "4g", 0.4055, 0.1403, 0], ["Se", "4g", 0.0847, 0.3236, 0], ["Se", "4g", 0.1532, 0.9313, 0]]}}, "values": {"formation_energy_eV_per_atom": -0.313, "energy_above_hull_meV_per_atom": 124, "cohesive_energy_eV_per_atom": 2.98, "band_gap_eV": 0.0, "states_at_fermi_level_per_eV_per_atom": 0.33, "unenhanced_sommerfeld_coefficient_mJ_per_K2_per_mol_of_atoms": 0.78, "density_g_per_cm3": 6.15, "volume_Å3_per_atom": 27.78, "magnetic_order": "none", "dimensions_of_bonding": 3, "is_polar": false, "nearest_neighbours_Å": {"In–Se": 2.76}, "neighbours": {"In1": "3 Se (1 at 2.84, 1 at 3.08 and 1 at 3.13 Å) and 3 In (2 at 3.31 and 1 at 3.48 Å)", "In2": "3 Se (1 at 2.76 and 2 at 2.80 Å) and 2 In at 3.12 Å [InSe₃, with angles of 87 and 91°]", "In3": "3 Se (1 at 2.81 and 2 at 2.97 Å) and 4 In (2 at 3.16 and 2 at 3.31 Å)", "In4": "2 Se at 2.88 Å and 5 In (2 at 3.12, 2 at 3.16 and 1 at 3.48 Å)", "Se1": "6 In at 2.76 to 3.13 Å", "Se2": "5 In at 2.80 to 3.08 Å"}, "lowest_mixture_of_other_formulas": [{"formula": "InSe", "space_group": "R3m", "share_of_atoms": 0.667, "formation_energy_eV_per_atom": -0.654, "structure_is_from": "the Materials Project"}, {"formula": "In", "share_of_atoms": 0.333}], "energy_above_that_mixture_meV_per_atom": 124}, "measured": ["Measured on In2Se (phase not stated): density 6.17 g/cm³."], "notes_on_the_results": {"notes": ["DFT reaches this structure both by itself and after a learned potential has taken the relaxation's first steps. No distortion of lower symmetry was looked for, except any that an order of spins or orbitals brings, so the crystal may be unstable against one.", "Through its 2 to 3 Se, each In shares edges with 1 to 3 In, and corners with 8 to 11 In (In–Se–In 66 to 175°).", "Another structure of this formula, one from Alexandria in space group P-3m1, lies 75 meV per atom below the crystal. That structure has a formation energy of −0.387 eV per atom and 26.6 Å³ per atom, and is listed with 3 atoms in its primitive cell. On its own mesh of k-points, that structure's gap is zero in r²SCAN+rVV10.", "No moments survive from a start with parallel spins."]}, "run_times": {"relaxation_and_ground_state": ["r²SCAN+rVV10 single point, 2 runs (24 atoms, 12 k-points, spin-polarised): 37 s each on 4 vCPUs (AMD EPYC).", "r²SCAN+rVV10 single point, 3 runs (24 atoms): from 12 s (60 k-points, light settings) to 25 s (162 k-points) on 16 vCPUs (AMD EPYC), summing to 54 s.", "r²SCAN+rVV10 relaxation, 3 runs (24 atoms): from 21 s (24 k-points, 6 steps) to 68 s (60 k-points, 9 steps) on 16 vCPUs, summing to 2.2 min.", "r²SCAN+rVV10 single point with band energies (24 atoms, 72 k-points, bands at 84 k-points): 40 s on 16 vCPUs (AMD EPYC).", "Together these used 65 vCPU-minutes."]}}